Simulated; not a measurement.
{"material": "amorphous Hf₂Si₂O₅N₂", "defect": "Nb in place of Hf", "method": "These results are calculated by density functional theory, in the hybrid HSE06 unless a key names another functional. The film is modelled by 6 periodic cells, with no surface, which were chosen from 12 for a low energy, a wide gap and few dangling bonds. First the learned potential PET-MAD-S 1.6 quenched them from the melt at about 70 K/ps, with springs to keep hot anions from pairing. r²SCAN then aged each by keeping whichever of over 100 local disturbances lowered it, and r²SCAN+rVV10 relaxed it to zero stress. Plain r²SCAN then relaxed its atoms once more. Each site is a random Hf atom of a cell. The film only relaxes about the defect, and isn't melted or annealed with it, so an impurity that was there during growth may be bonded otherwise. Our plane-wave PAW DFT code relaxed each charge at fixed volume and spin, first in r²SCAN (500 eV) from distorted starts and from the neighbouring charges' structures, and then in HSE06 (450 eV) from the best of those, at Γ. Spin–orbit coupling and zero-point motion are left out. Charged cells have Kumagai and Oba's correction, and vertical levels that of Gake et al., both in our own code, with the film's dielectric constants from perturbation theory in r²SCAN, at Γ in one to three of its cells.", "known_error": "In our tests, mostly on vacancies, H and main-group guests in oxides and nitrides, a site's thermodynamic level in HSE06 moved by 0.05 eV in VASP at the same structures (root mean square), by 0.2 in a cell four times as large, and by 0.2 with 60% more starts, which moved a mean of six sites by 0.1. Most hardly moved, and a few by 1 eV or more. Those starts moved HSE06's vertical levels by 0.4 eV, and formation energies in both HSE06 and r²SCAN by 0.2, apart from two sites in Si₃N₄. Where we compared them, HSE06's gaps of such cells lay from about 1.5 eV under measured ones (SiO₂ and AlN) to about 1 over (Nb₂O₅), so whether a level near an edge is in a real film's gap isn't settled.", "check_against_measurements": "We found no measured level of an identified defect in an amorphous nitride. In HSE06, eleven vertical levels in amorphous oxides were 0.9 eV from measured absorption, photoemission and detrapping energies (root mean square), which misses our bar of 0.6, though an absorption also has the attraction that these leave out. The error in a change was 1.2 eV, against 2.1 for predicting none. HSE06's thermodynamic levels in two silicate glasses failed against redox potentials in melts: under 80% of pairs were in order, and changes were worse than predicting none. A melt compensates each charge and these cells don't, and the errors follow the defect's charge, by about 1 eV for each unit.", "definitions": "A level is the Fermi level at which two relaxed charges are equal in energy, whatever barrier lies between them. A vertical level keeps the atoms of its first charge, and has no attraction between electron and hole. Each method's edges are its own highest filled and lowest empty levels of the same cell with nothing added. They can be tail states, and they and the film's own traps can lie on the miscoordinated atoms that a fast quench leaves. U is the level at which a charge gains an electron less that at which it loses one. It is given only at sites where every carrier is on or beside the defect, and the spin on the Nb changes in both steps with no bond between anions made or broken, so its mean needn't be the difference of the mean levels. A carrier counts as spread if under about half of it lies in a sphere of 15 atoms' volume. So small a cell can't hold a shallow, hydrogen-like state. A state with no unpaired electron is spin-restricted. Each method has its own state of each charge, which is the lowest that it found, except that one with a spread carrier has to be 0.7 eV lower to count, and one with a carrier trapped elsewhere 0.5 eV. Charges that weren't tried can be lower, as the film itself can trap further carriers. A bond is any contact within 0.45 Å of the covalent radii's sum that no third atom bridges at over 80°. Formation energies have the Fermi level at the method's own valence edge, and exchange atoms with bcc Nb and hcp Hf. They leave out what the glass itself gained, where undoing the defect shows a gain. If the Nb held all the change, its formal valence would be the charge plus 4. An atom's spin or share is that in its Voronoi cell.", "charges_tried": ["+1", "0", "−1"], "site": "3 of 6", "place_angstrom": [3.8, 6.68, 1.12], "bonds_of_the_Hf_that_was_there_in_r2scan": "N at 2.08, O at 2.09, N at 2.09, O at 2.15, O at 2.19, N at 2.20, O at 2.85 Å", "the_host_cells_atoms_by_number_of_bonds_in_r2scan": {"Hf": {"5": 3, "6": 10, "7": 6, "8": 1}, "N": {"3": 8, "4": 12}, "O": {"2": 19, "3": 29, "4": 2}, "Si": {"4": 20}}, "structure_before_relaxing_made_from_the_r2scan_host": {"lattice_angstrom": [[11.173, -0.176, -0.069], [-0.179, 10.905, -0.076], [-0.07, -0.076, 11.481]], "positions_angstrom": {"Hf1": [9.82, 8.28, 0.69], "Hf2": [6.39, 10.63, 3.7], "Hf3": [3.21, 0.43, 2.74], "Hf4": [1.34, 8.07, 3.59], "Hf5": [1.79, 8.19, 10.33], "Hf6": [5.56, 7.29, 6.98], "Hf7": [5.02, 3.92, 2.46], "Hf8": [0.6, 6.17, 7.95], "Hf9": [10.5, 5.46, 2.31], "Hf10": [8.42, 5.91, 7.16], "Hf11": [3.77, 10.14, 5.66], "Hf12": [1.84, 3.45, 2.27], "Hf13": [9.34, 8.34, 8.86], "Hf14": [0.58, 10.73, 4.97], "Hf15": [7.4, 6.37, 3.82], "Hf16": [4.96, 10.08, 8.61], "Hf17": [9.96, 3.58, 8.81], "Hf18": [6.39, 7.44, 10.22], "Hf19": [0.14, 4.32, 5.33], "N20": [3.0, 10.17, 9.88], "N21": [1.26, 10.11, 2.89], "N22": [10.41, 0.23, 6.31], "N23": [4.33, 10.01, 3.67], "N24": [6.77, 5.69, 5.77], "N25": [5.77, 7.52, 0.62], "N26": [3.21, 7.57, 2.92], "N27": [-0.15, 3.75, 3.24], "N28": [8.05, 8.77, 10.76], "N29": [10.16, 4.67, 6.95], "N30": [0.41, 4.94, 9.56], "N31": [5.6, 9.84, 10.6], "N32": [5.9, 3.23, 7.0], "N33": [0.13, 6.4, 4.53], "N34": [2.65, 0.86, 4.87], "N35": [6.21, 8.26, 3.45], "N36": [6.58, 3.26, 1.05], "N37": [10.32, 7.41, 7.2], "N38": [2.17, 6.42, 11.23], "N39": [5.38, 3.5, 9.83], "O40": [4.33, 7.89, 5.35], "O41": [5.39, 3.59, 4.41], "O42": [4.85, 5.0, 0.46], "O43": [5.8, 5.7, 2.91], "O44": [6.05, 0.85, 8.27], "O45": [3.55, 0.02, 7.58], "O46": [10.53, 1.79, 8.65], "O47": [4.35, 5.33, 6.32], "O48": [3.27, 4.53, 8.61], "O49": [7.12, 5.39, 10.91], "O50": [9.33, 2.32, 4.76], "O51": [8.28, 7.71, 2.04], "O52": [7.72, 0.86, 0.13], "O53": [3.26, 2.95, 6.56], "O54": [5.73, 0.74, 5.55], "O55": [3.17, 4.92, 2.18], "O56": [9.19, 3.77, 10.67], "O57": [1.89, 7.54, 8.53], "O58": [3.61, 2.39, 2.49], "O59": [2.57, 3.73, 10.94], "O60": [8.31, -0.14, 4.65], "O61": [9.6, 10.22, 8.66], "O62": [3.36, 8.66, 0.29], "O63": [2.17, 3.65, 4.31], "O64": [8.97, 2.17, 2.0], "O65": [6.62, 1.28, 2.65], "O66": [8.96, 6.23, 9.4], "O67": [0.69, 4.64, 0.92], "O68": [8.75, 5.17, 3.04], "O69": [10.76, 0.79, 3.36], "O70": [9.62, 6.13, 0.47], "O71": [10.89, 8.16, 10.39], "O72": [1.35, 1.44, 1.63], "O73": [0.79, 2.49, 5.97], "O74": [1.96, 9.22, 5.37], "O75": [1.73, 5.15, 6.59], "O76": [4.94, 7.91, 8.85], "O77": [6.12, 5.7, 8.39], "O78": [7.99, 1.48, 6.75], "O79": [5.44, 9.36, 6.83], "O80": [8.77, 7.02, 5.28], "O81": [7.54, 7.78, 7.85], "O82": [10.33, 10.18, 1.06], "O83": [6.92, 9.84, 1.54], "O84": [10.72, 8.76, 4.64], "O85": [3.07, 1.92, 9.27], "O86": [7.95, 4.03, 8.35], "O87": [1.12, 0.15, 8.35], "O88": [0.06, 7.61, 2.02], "O89": [4.17, 0.23, 1.01], "Si90": [2.61, 0.43, 8.86], "Si91": [5.66, 4.38, 5.75], "Si92": [6.31, 4.06, 8.46], "Si93": [2.3, 2.42, 5.38], "Si94": [6.02, 4.16, 11.29], "Si95": [10.72, 0.36, 7.96], "Si96": [0.38, 0.22, 2.14], "Si97": [9.03, 0.92, 5.64], "Si98": [1.39, 4.95, 10.96], "Si99": [10.34, 7.39, 5.42], "Si100": [8.78, 5.3, 10.76], "Si101": [3.14, 4.48, 7.02], "Si102": [9.96, 2.28, 3.25], "Si103": [7.15, 10.2, -0.09], "Si104": [4.07, 10.05, -0.21], "Si105": [6.72, 8.21, 1.81], "Si106": [4.5, 8.25, 3.76], "Si107": [7.47, 1.9, 1.4], "Si108": [3.61, 3.38, 9.73], "Si109": [6.37, 1.56, 6.84], "Nb110": [3.8, 6.68, 1.12]}}, "gap_in_hse06_ev": 4.3, "gap_in_r2scan_ev": 3.34, "levels": [{"charges": "+1/0", "above_valence_edge_in_hse06_ev": 3.17, "below_conduction_edge_in_hse06_ev": 1.13, "above_valence_edge_in_r2scan_ev": 2.63}, {"charges": "0/−1", "above_valence_edge_in_hse06_ev": 3.73, "below_conduction_edge_in_hse06_ev": 0.58, "above_valence_edge_in_r2scan_ev": 2.99}], "vertical_levels": [{"from_charge": "+1", "to_charge": "0", "above_valence_edge_in_hse06_ev": 3.93, "below_conduction_edge_in_hse06_ev": 0.38}, {"from_charge": "0", "to_charge": "+1", "above_valence_edge_in_hse06_ev": 2.37, "below_conduction_edge_in_hse06_ev": 1.93}, {"from_charge": "−1", "to_charge": "0", "above_valence_edge_in_hse06_ev": 2.55, "below_conduction_edge_in_hse06_ev": 1.75}], "u_by_charge_in_hse06_ev": {"0": 0.56}, "states_in_hse06": [{"charge": "+1", "unpaired_electrons": 0, "lowest_of_the_charges_tried_at_fermi_levels": "below 3.17 eV", "formation_energy_in_r2scan_ev": 0.42, "correction_included_in_hse06_ev": 0.04, "bonds_of_the_added_Nb": "N at 1.97, N at 1.97, O at 2.05, N at 2.09, O at 2.09, O at 2.16 Å", "unpaired_electrons_tried_in_either_method": [0], "starts": {"HSE06": 1, "r²SCAN": 7}, "largest_force_ev_per_angstrom": 0.029}, {"charge": "0", "unpaired_electrons": 1, "carriers": "on or beside the defect", "lowest_of_the_charges_tried_at_fermi_levels": "above 3.17 eV and below 3.73 eV", "formation_energy_in_r2scan_ev": 3.06, "bonds_of_the_added_Nb": "N at 2.02, O at 2.05, N at 2.07, O at 2.13, N at 2.17, O at 2.20 Å", "atoms_with_most_spin": [{"atom": "Nb110", "spin": 0.73}], "unpaired_electrons_tried_in_either_method": [1], "starts": {"HSE06": 1, "r²SCAN": 9}, "largest_force_ev_per_angstrom": 0.015}, {"charge": "−1", "unpaired_electrons": 0, "carriers": "on or beside the defect", "lowest_of_the_charges_tried_at_fermi_levels": "above 3.73 eV", "formation_energy_in_r2scan_ev": 6.05, "correction_included_in_hse06_ev": 0.19, "bonds_of_the_added_Nb": "N at 2.02, N at 2.06, O at 2.07, N at 2.13, O at 2.18, O at 2.23 Å", "other_minima": [{"uncorrected_energy_over_this_in_hse06_ev": 0.22, "unpaired_electrons": 2, "carriers": "some trapped elsewhere in the film"}], "unpaired_electrons_tried_in_either_method": [0, 2], "starts": {"HSE06": 2, "r²SCAN": 14}, "largest_force_ev_per_angstrom": 0.04, "relaxed_positions_of_atoms_that_moved_over_0.15_angstrom": {"Hf7": [5.06, 3.82, 2.59], "Hf13": [9.14, 8.33, 8.96], "Hf18": [5.68, 7.11, 10.49], "N25": [5.63, 7.65, 0.98], "N31": [5.49, 9.74, 10.69], "N35": [6.26, 8.27, 3.62], "N36": [6.43, 3.32, 1.03], "O42": [4.89, 5.41, -0.11], "O52": [7.54, 0.86, 0.16], "O55": [3.38, 4.82, 1.94], "O62": [3.11, 8.8, 0.46], "O65": [6.5, 1.38, 2.67], "O77": [5.98, 5.66, 8.42], "Si105": [6.75, 8.29, 1.99]}}]}